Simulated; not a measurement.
{"formula": "NbAs", "space_group": "I4_1md", "property": "core-level binding energy in X-ray photoemission", "of": {"line": "Nb 3d5/2"}, "method": {"name": "HSE06 without the valence electrons' spin–orbit coupling, with a core electron lifted to the Fermi level on one atom in a supercell of 36 atoms, and the valence electrons relaxed (ΔSCF)", "program": "our DFT code", "known_error": "In our tests without moments, this calculation in HSE06 put 15 measured lines of elements past Ti too low by 0.4 to 2.8 eV, so only differences between one element's crystals should be set against measurements."}, "notes": ["The energies are the calculation's own, with no measured line to set their scale. In the supercell, our DFT code's search for a lower state of the electrons was off. Satellites, vibrations and surfaces are left out."], "caution": "Some of these results are doubtful; see the notes after them.", "structure": {"cell": {"a": 3.458, "c": 11.763}, "sites": [["Nb", "4a", 0, 0, 0], ["As", "4a", 0, 0, 0.4178]], "relaxed_in": "r²SCAN", "starting_structure": "a measured one from the Crystallography Open Database"}, "values": {"binding_energy_from_the_fermi_level_eV": 202.32, "counted_from": "the Fermi level"}, "ground_state": {"method": "r²SCAN", "program": "our DFT code", "energy_above_hull_meV_per_atom": 0, "magnetic_order": "none"}, "notes_on_the_results": {"notes": ["The crystal has few states at the Fermi level, so the lifted electron may raise that level in the supercell, and the energy with it. In r²SCAN such crystals' lines lay up to 0.8 eV above those with the electron taken out.", "The same calculation in plain r²SCAN gives 203.68 eV. Part of that difference is the core's own, and alike in all of the element's crystals.", "The remaining notes are on the crystal's structure and ground state.", "Only estimates put some other structures of this formula higher, so one may still be lower. They rest partly on a stored DFT result in ABINIT's r²SCAN, shifted by a fit to the scale of our DFT code's r²SCAN, and partly on a structure that a learned potential relaxed, and DFT didn't.", "The ground state's bands, in r²SCAN, touch or overlap only slightly, and that functional can close a real gap."]}, "run_times": {"this_property": ["Our DFT code, HSE06 single point (4 atoms, 400 k-points): 75 s on 16 vCPUs (AMD EPYC).", "Our DFT code, HSE06 ΔSCF core-level binding energy from a ground state and a spin-polarised core-hole run (36 atoms, 45 k-points): 26 min on 32 vCPUs (AMD EPYC).", "Our DFT code, r²SCAN single point (4 atoms, 405 k-points): 10 s on 4 vCPUs (AMD EPYC).", "Our DFT code, r²SCAN ΔSCF core-level binding energy from a ground state and a spin-polarised core-hole run (36 atoms, 45 k-points): 2.7 min on 16 vCPUs (AMD EPYC).", "Together these used 15 vCPU-hours."]}}